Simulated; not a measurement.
{"formula": "BaMg2PtGa", "space_group": "I4mm", "property": "electric field gradients and quadrupole couplings", "method": {"name": "r²SCAN", "program": "dft", "known_error": "These runs use's own PAW data, which differ from the ground state's."}, "notes": ["The gradients are for atoms at rest. Vzz is the tensor's principal value of largest size. A coupling is the size of eQVzz/h, for the isotope's tabulated quadrupole moment Q (Stone, IAEA, INDC(NDS)-0833, 2021).", "Spin–orbit coupling is left out, which can move the gradients at and beside Pt. In our tests it moved some heavy elements' by next to nothing, and Bi's in Bi₂Se₃ by over half.", "We haven't compared a gradient at Pt with measurement, so the known error doesn't cover it."], "caution": "Some of these results are doubtful; see the notes after them.", "values": {"sites": {"Ba": {"Vzz_1e21_V_per_m2": 8.45, "asymmetry": 0.0, "isotope": "137Ba", "quadrupole_coupling_size_MHz": 48.2, "highest_NQR_line_MHz": 24.1}, "Mg": {"Vzz_1e21_V_per_m2": -0.95, "asymmetry": 0.23, "isotope": "25Mg", "quadrupole_coupling_size_MHz": 4.55, "highest_NQR_line_MHz": 1.35}, "Pt": {"Vzz_1e21_V_per_m2": -20.6, "asymmetry": 0.0, "Vzz_axis": "along c (towards a neighbouring Ga)"}, "Ga": {"Vzz_1e21_V_per_m2": -4.09, "asymmetry": 0.0, "isotope": "69Ga", "quadrupole_coupling_size_MHz": 16.9, "highest_NQR_line_MHz": 8.46}}}, "structure": {"cell": {"a": 4.564, "c": 11.682}, "sites": [["Ba", "2a", 0, 0, 0], ["Mg", "4b", 0, 0.5, 0.2431], ["Pt", "2a", 0, 0, 0.6111], ["Ga", "2a", 0, 0, 0.3923]], "relaxed_in": "r²SCAN", "starting_structure": "a calculated one from the Open Quantum Materials Database"}, "ground_state": {"method": "r²SCAN", "program": "dft", "energy_above_hull_meV_per_atom": 76, "magnetic_order": "none"}, "notes_on_the_results": {"notes": ["By Löwdin's projections in the DFT code, Pt's d orbitals hold 9.34 electrons, and dxy + dx²−y² − (dxz + dyz)/2 − dz² is +0.08, with z along the axis of Vzz. These counts move charge from anions to cations, so they compare only between sites with like neighbours, and to about 0.03 electron. A positive imbalance makes Vzz more positive, but uneven p orbitals, which aren't counted, often outweigh it.", "The gradient at Pt is what is left of large parts that cancel.", "At Ba, Mg and Ga, a coarser mesh of k-points may change the gradient by up to a quarter, or by 0.04 × 10²¹ V/m² where it is small."]}, "run_times": {"this_property": ["r²SCAN single point with electric field gradients (5 atoms, 3,888 k-points): 61 s on 4 vCPUs (Intel Xeon).", "r²SCAN single point with electric field gradients on a coarser k-mesh as a check (5 atoms, 1,600 k-points): 56 s on 4 vCPUs (Intel Xeon).", "r²SCAN single point (5 atoms, 864 k-points): 20 s on 4 vCPUs (AMD EPYC).", "Together these used 9.1 vCPU-minutes."]}}